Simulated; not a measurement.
{"formula": "Zr3RhO", "space_group": "Cmcm", "property": "Bader charges", "method": {"name": "r²SCAN, with Bader's analysis of the density", "program": "our DFT code", "known_error": "In our tests on over 100 crystals, our DFT code's and VASP's mean charges of an element differed by 0.01 e in the median, and by about 0.3 e at most, in perchlorates, where our DFT code's match a calculation with all the electrons."}, "notes": ["Sites are numbered by element in the order of the structure's list, and are given only where an element's atoms differ by 0.05 e or more.", "A Bader charge is not an oxidation state: in a salt it's usually smaller, and in an alloy it also counts how the atoms share the space.", "Our own script averages the atoms' charges, and gives any maximum of the density on a bond between two like atoms of a non-metal or metalloid to those atoms.", "Electrons between the atoms, as in an electride, count as an atom's unless the density has a maximum there."], "values": {"mean_charges_e": {"Zr": 1.31, "Rh": -2.41, "O": -1.52}, "charges_of_unlike_sites_e": {"Zr1": 1.18, "Zr2": 1.38}, "mean_basin_volumes_Å3": {"Zr": 15.6, "Rh": 26.1, "O": 11.1}}, "structure": {"cell": {"a": 3.356, "b": 11.194, "c": 8.941}, "sites": [["Zr", "4c", 0, 0.0592, 0.25], ["Zr", "8f", 0, 0.3657, 0.0588], ["Rh", "4c", 0, 0.7533, 0.25], ["O", "4a", 0, 0, 0]], "relaxed_in": "r²SCAN", "starting_structure": "a calculated one from the Alexandria database"}, "ground_state": {"method": "r²SCAN", "program": "our DFT code", "energy_above_hull_meV_per_atom": 0, "magnetic_order": "none"}, "run_times": {"this_property": ["Our DFT code, r²SCAN single point with Bader charges (10 atoms, 576 k-points): 42 s on 4 vCPUs (AMD EPYC)."]}}